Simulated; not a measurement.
{"formula": "C12H14N2O10U", "space_group": "P-1", "property": "magnetic ground state among collinear orders", "method": {"name": "r²SCAN+rVV10", "program": "dft", "known_error": "On compounds of Ce, Yb and the actinides in our tests, it told rightly whether a magnet has a net moment or is an antiferromagnet in 29 of 41, and gave moments to 30 of 43 that have no magnetic order. Its competing phases and elements may have used any of our builds. Put on one zero, their energies agreed within 0.13 meV per atom in nine of ten, but about one magnetic run in fifty ended in another state."}, "notes": ["The values leave out spin–orbit coupling.", "The gap in r²SCAN+rVV10 is typically 20 to 30% too narrow, by our tests.", "With spin–orbit coupling a gap in r²SCAN+rVV10 is usually too narrow, so it needn't be nearer the real one than the gap without."], "caution": "Some of these results are doubtful; see the notes after them.", "structure": {"cell": {"a": 9.098, "b": 9.637, "c": 10.411, "alpha": 83.76, "beta": 64.99, "gamma": 85.32}, "sites": [["N", "2i", 0.0656, 0.2872, 0.4607], ["N", "2i", 0.3511, 0.4429, 0.1979], ["H", "2i", -0.0033, 0.0365, 0.2282], ["H", "2i", 0.0482, 0.4519, 0.7277], ["H", "2i", 0.097, 0.6319, 0.9973], ["H", "2i", 0.1091, 0.3772, 0.585], ["H", "2i", 0.0648, 0.4062, 0.0995], ["H", "2i", 0.1033, 0.2214, 0.9118], ["H", "2i", 0.1393, 0.7678, 0.8898], ["H", "2i", 0.1729, 0.7401, 0.3973], ["H", "2i", 0.18, 0.2777, 0.7471], ["H", "2i", 0.23, 0.8976, 0.5438], ["H", "2i", 0.2027, 0.4681, 0.1339], ["H", "2i", 0.3368, 0.4049, 0.7893], ["H", "2i", 0.366, 0.6052, 0.6079], ["H", "2i", 0.4792, 0.6163, 0.0873], ["U", "2i", 0.4213, 0.0409, 0.7803], ["C", "2i", 0.0146, 0.1075, 0.2938], ["C", "2i", 0.0791, 0.7681, 0.4987], ["C", "2i", 0.1109, 0.8563, 0.5799], ["C", "2i", 0.1668, 0.1622, 0.2514], ["C", "2i", 0.1857, 0.2545, 0.3376], ["C", "2i", 0.3058, 0.1179, 0.1211], ["C", "2i", 0.3341, 0.336, 0.2954], ["C", "2i", 0.4235, 0.1839, 0.4609], ["C", "2i", 0.4278, 0.481, 0.764], ["C", "2i", 0.436, 0.3129, 0.3655], ["C", "2i", 0.4451, 0.5918, 0.6627], ["C", "2i", 0.4693, 0.5314, 0.1676], ["O", "2i", 0.0525, 0.7059, 0.9489], ["O", "2i", 0.1066, 0.4917, 0.1119], ["O", "2i", 0.144, 0.4086, 0.6546], ["O", "2i", 0.1937, 0.2051, 0.819], ["O", "2i", 0.2744, 0.0769, 0.0252], ["O", "2i", 0.2839, 0.9115, 0.7924], ["O", "2i", 0.397, 0.0716, 0.4213], ["O", "2i", 0.4421, 0.1916, 0.572], ["O", "2i", 0.4322, 0.8432, 0.2288], ["O", "2i", 0.4477, 0.1222, 0.1147]], "relaxed_in": "r²SCAN+rVV10", "starting_structure": "a measured one from the Crystallography Open Database"}, "values": {"magnetic_order": "none", "kind_of_order_is_decided_in_this_method": true, "net_moment_μB_per_formula_unit": 0.0}, "ground_state": {"method": "r²SCAN+rVV10", "program": "dft", "energy_above_hull_meV_per_atom": 170}, "notes_on_the_results": {"notes": ["Its volume ends 5% smaller than in the measured structure from which it began. The calculation leaves out thermal and zero-point expansion.", "No moments survive from a start with parallel spins.", "The ground state's band edges weren't searched for again with spin–orbit coupling, so its gap with that may be too wide."]}}